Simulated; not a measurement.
{"formula": "TaNbInC", "space_group": "P-6m2", "property": "surface energy and work function", "of": {"face": "(1 0 -1 1)", "terminations": ["Nb, with C at 1.12 Å beneath it as cut", "In, with Ta at 0.45 Å and C at 1.13 Å beneath it as cut"]}, "method": {"name": "r²SCAN on a slab", "program": "dft", "known_error": "In our r²SCAN tests, work functions were 0.2 eV too low on average and up to 0.7 (37 faces of 16 crystals), and five elements' mean surface energies within 21% of measurement; compounds' are untested."}, "notes": ["The surface stress is rough: in our test on one face of a metal, it went from 0.8 to 1.9 N/m with the mesh and the thickness.", "The cut isn't flat, but goes round some atoms.", "The cut breaks 8.6 In–In (3.17 Å), 8.6 Nb–Nb (3.17 Å), 8.6 Ta–Nb (3.01 Å), 8.6 Ta–Ta (3.17 Å), 6.4 Nb–In (3.04 Å), 4.3 Nb–C (2.20 Å), 4.3 Ta–C (2.18 Å) and 4.3 Ta–In (3.02 Å) bonds per nm², for the two new faces together.", "The slab's two sides differ, so its energy and stress are their means, and any pair of numbers is in the order of the terminations.", "The slab is bare and stoichiometric. A learned potential (PET-OMat) chose its cut and starting positions, from which r²SCAN relaxed it, with its middle held. A reconstruction may have been missed, and no other thickness was tried.", "The values leave out spin–orbit coupling."], "values": {"mean_surface_energy_J_per_m2": 1.99, "work_function_eV": [3.57, 4.02], "mean_tensile_surface_stress_averaged_over_directions_N_per_m": 2.1, "outer_atoms_move_out_from_slab_middle_A": [{"Nb": -0.3}, {"In": 0.03}]}, "structure": {"cell": {"a": 3.165, "c": 14.447}, "sites": [["Ta", "2g", 0, 0, 0.3336], ["Nb", "2h", "1/3", "2/3", 0.1677], ["In", "1a", 0, 0, 0], ["In", "1d", "1/3", "2/3", 0.5], ["C", "2i", "2/3", "1/3", 0.2519]], "relaxed_in": "r²SCAN", "starting_structure": "a calculated one from the Open Quantum Materials Database", "slab": {"atoms": 32, "thickness_A": 10.8, "surface_cell": {"a": 3.17, "b": 14.79, "gamma": 83.9}}}, "ground_state": {"method": "r²SCAN", "program": "dft", "energy_above_hull_meV_per_atom": 27, "magnetic_order": "none"}, "notes_on_the_results": {"notes": ["Another cut of this face gives 2.08 J/m², as the mean of its two sides."]}, "run_times": {"this_property": ["The learned potential PET-OMat, first guess at the structure, which DFT may not use (8 atoms): 7 s on 4 vCPUs (AMD EPYC).", "The learned potential PET-OMat, screening and relaxations of candidate slabs, 3 runs (at most 112 atoms): from 53 s (1 face) to 2.8 min (13 faces) on 16 vCPUs, summing to 5.0 min.", "r²SCAN relaxation in a fixed cell (8 atoms, 144 k-points, cell with vacuum, 4 steps): 14 s on 4 vCPUs (Intel Xeon).", "r²SCAN relaxation in a fixed cell, 3 runs (32 atoms, 36 k-points, cell with vacuum): from 80 s (5 steps) to 3.1 min (7 steps) on 16 vCPUs (Intel Xeon), summing to 6.5 min.", "r²SCAN single point, 4 runs (8 atoms): from 33 s (324 k-points, cell with vacuum) to 4.8 min (1,800 k-points) on 4 vCPUs (Intel Xeon), summing to 9.1 min.", "r²SCAN single point, 3 runs (32 atoms, 72 k-points, cell with vacuum): 66 s to 3.7 min each on 16 vCPUs (Intel Xeon), summing to 7.7 min.", "Together these used 5.7 vCPU-hours.", "These runs were for 4 cuts of its faces together."]}}